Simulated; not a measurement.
{"material": "A free film of polar orthorhombic (Pca2₁) ZrO2 with (010) faces, 2 layers of cations thick, at its crystal's own lattice, with 2 × (O replaced by 2 F) on each face of the cell", "series": ["A free film of polar orthorhombic (Pca2₁) ZrO2 with (010) faces, 2 layers of cations thick, at its crystal's own lattice, with both faces ended alike. What changes is the ending.", "A free film of polar orthorhombic (Pca2₁) ZrO2 with (010) faces, at its crystal's own lattice, with 2 × (O replaced by 2 F) on each face of the cell. What changes is the thickness.", "A free film of a compound in the phase polar orthorhombic (Pca2₁) with (010) faces, 2 layers of cations thick, at its crystal's own lattice, with 2 × (O replaced by 2 F) on each face of the cell. What changes is the compound.", "A free film of ZrO2 with faces that come from the fluorite cube's {100}, 2 layers of cations thick, at its crystal's own lattice, with 2 × (O replaced by 2 F) on each face of the cell. What changes is the phase and its face."], "method": "Plane-wave PAW DFT in VASP 6.6.1, with static nuclei and a 600 eV cutoff, on a neutral periodic film of Zr4F8O4 with 14 Å of vacuum and a dipole correction. It was cut from the crystal's r²SCAN+rVV10 structure (indexed on a cell of 5.273, 5.062 and 5.085 Å at 90.0°, 90.0° and 90.0°), with a face of 5.085 × 5.273 Å at 90.0°. Energies are on a 2×2 k-mesh that is shifted off Γ. Levels are on a 2×2 one with Γ, which can miss a band's edge, and so are HSE06's energies, as differences from r²SCAN+rVV10's. One-shot HSE06 is HSE06's energy and levels on r²SCAN+rVV10's orbitals, without self-consistency. There is no vibrational energy, substrate or electrode. The learned potential PET-MAD, with an electrostatic term of ours, relaxed 519 arrangements of a face on 1 cut of the crystal, with the inside held, and then 12 whole films. It also relaxed 18 starts made from the forms that like films take at another thickness or strain, in a smaller cell or in a like compound. This film comes from such a start. With steps from PET-MAD, r²SCAN+rVV10 relaxed 7 structures, and this is the lowest that keeps the phase. The others ended +0.00, +0.00, +0.00, -0.42, +1.31 and +1.44 eV from it. One that only DFT keeps may have little or no barrier against leaving its phase. No larger cell was searched, and no other phase unless this film or a like one fell into it. Every atom was free, with no symmetry. The other functionals' values are single points on that structure and on its crystal's. By our own marks, a film keeps its phase if at most a twentieth of its middle layers' bonds break, as few are new, and as vectors they lie within 0.35 Å of the crystal's on average. A bond that moves by over 1.2 Å counts as broken. Though it passes these marks, we count 1 of its relaxed structures as having left the phase, since the symmetry, within 0.2 Å and apart from any hydrogen, forbids a polarisation along the crystal's.", "known_errors": ["We have no measured energy for this sort of ending.", "The crystals' ionisation energies in HSE06, one-shot or self-consistent, against 9 from photoemission on oxides and GaN: 7% off on average (our mark is 10%), and 3 are too large in size; the changes between them are 71% off (mark 50%), and 24 of 27 go the right way. This missed our marks.", "A search with twice the effort, from another seed, found a lower form, by over 0.02 J/m², in 3 of 34 films with an ending or moved ions that keep their phase. The largest gain was 0.09 J/m², or 8% of their mean surface energy.", "The records give the forms so found, but a film with no such start may have missed as much.", "In PBEsol, Quantum ESPRESSO's energies for each area differ from VASP's by 1.1% on average, in 82 of our bare films.", "On average over the 319 of our bare ZrO2 films that had both, one-shot HSE06 differs from self-consistent HSE06 by 0.2% in the energy for each area, +0.05 eV (+0.6%) in the ionisation energy and +0.12 eV (+2.4%) in the gap."], "doubts": ["Some of these results are doubtful; see the notes after them."], "thickness_at_the_crystal's_density_nm": 0.51, "r²SCAN+rVV10_phase": "Of the 12 bonds that its middle has as cut, it has broken 0, and it has made 0 new. As vectors they lie 0.10 Å from the crystal's. The coordination there is 6.9. So it keeps its phase. It is only metastable, as another film that was found lies 0.42 eV a cell (106 meV per cation) lower in r²SCAN+rVV10, at the same lattice. Of the 16 bonds that that one's middle has as cut, it has broken 6, and it has made 0 new. As vectors they lie 0.85 Å from the crystal's. The coordination there is 6.9. So it has left its phase, as it was cut.", "energies": {"about": "The film's energy over that of its crystal and the gases, for the area of its two faces, so it's their mean. The cell takes up 8 HF and gives off 4 H2O, as free molecules at 0 K.", "surface_energy_J_per_m2": {"r²SCAN+rVV10": -1.309, "r²SCAN": -1.43, "PBEsol": -1.183, "LDA": -1.336, "one-shot HSE06": -1.285, "HSE06": -1.29}, "the_compound's_usual_phase": "monoclinic (P2₁/c)", "the_film's_energy_over_that_phase's_crystal_and_the_gases_meV_per_cation": {"r²SCAN+rVV10": -1060.2, "r²SCAN": -1147.0, "PBEsol": -937.6, "LDA": -1077.8, "one-shot HSE06": -1012.9, "HSE06": -1016.6}, "its_own_crystal's_part_of_that_meV_per_cation": {"r²SCAN+rVV10": 34.8, "r²SCAN": 50.0, "PBEsol": 52.3, "LDA": 40.1, "one-shot HSE06": 62.4, "HSE06": 62.7}, "coverage": "7.46 × (O replaced by 2 F) per nm²", "energy_of_the_change_from_the_bare_film_eV": {"for": "each (O replaced by 2 F)", "r²SCAN+rVV10": -2.73, "r²SCAN": -2.649, "PBEsol": -2.311, "LDA": -2.623, "one-shot HSE06": -2.418, "HSE06": -2.42, "methods_agree_on_the_sign": "yes"}}, "r²SCAN+rVV10_stress": {"about": "The film's stress beyond its crystal's, as the mean of its two faces. It's positive where a face would shrink, and x is along the cell's first axis.", "surface_stress_N_per_m": {"xx": 1.32, "yy": 0.41, "xy": 0.0}}, "levels_eV": {"the_top's_vacuum_over_the_bottom's": {"r²SCAN+rVV10": 0.0, "r²SCAN": 0.0, "PBEsol": 0.0, "LDA": 0.0, "HSE06": 0.0}, "about_the_edges": "Against the vacuum beside each face. The film's own edges are its last filled and first empty levels, wherever in the film they lie. The crystal's edges are those of the bulk, placed by the mean potential at the middle layers' cations, so they leave out surface states and confinement.", "the_film's_own_edges": {"r²SCAN+rVV10": {"top": {"ionisation_energy": 8.18, "electron_affinity": 3.46}, "bottom": {"ionisation_energy": 8.18, "electron_affinity": 3.46}, "gap": 4.72}, "one-shot HSE06": {"top": {"ionisation_energy": 8.97, "electron_affinity": 2.91}, "bottom": {"ionisation_energy": 8.97, "electron_affinity": 2.91}, "gap": 6.06}, "HSE06": {"top": {"ionisation_energy": 9.01, "electron_affinity": 3.06}, "bottom": {"ionisation_energy": 9.01, "electron_affinity": 3.06}, "gap": 5.95}}, "the_crystal's_edges": {"r²SCAN+rVV10": {"top": {"ionisation_energy": 8.63, "electron_affinity": 4.25}, "bottom": {"ionisation_energy": 8.63, "electron_affinity": 4.25}, "gap": 4.38}, "one-shot HSE06": {"top": {"ionisation_energy": 9.38, "electron_affinity": 3.76}, "bottom": {"ionisation_energy": 9.38, "electron_affinity": 3.76}, "gap": 5.61}, "HSE06": {"top": {"ionisation_energy": 9.44, "electron_affinity": 3.93}, "bottom": {"ionisation_energy": 9.44, "electron_affinity": 3.93}, "gap": 5.51}}, "change_in_the_crystal's_ionisation_energy_from_the_bare_film_as_the_faces'_mean": {"r²SCAN+rVV10": 1.36, "one-shot HSE06": 1.35, "HSE06": 1.39, "methods_agree_on_the_sign": "yes"}}, "r²SCAN+rVV10_structure": {"about": "Coordinations are Hoppe's effective ones, with their weighted bond lengths. An anion's charge is Bader's, with its hydrogens'. A face's anions are those down to 1.2 Å under its outer layer of cations.", "space_group_within_0.05_A": "Pca2_1", "its_cut_leaves_two_like_faces": true, "the_crystal": {"coordination": 6.8, "bond_A": 2.148, "bader_charge_e": 2.68, "anions": ["4 O on 3 cations at 2.12 Å, -1.33 e", "4 O on 4 cations at 2.19 Å, -1.35 e"]}, "layers_of_cations_from_the_top": {"coordination": [6.9, 6.9], "bond_A": [2.112, 2.112], "bader_charge_e": [2.8, 2.8]}, "spacings_between_them_A": [2.693], "their_changes_from_the_crystal's_percent": [-0.4], "each_face's_anions_and_any_foreign_ones_inside": {"top": ["4 F on 2 cations at 2.12 Å, -0.74 e", "2 O on 3 cations at 2.11 Å, -1.31 e"], "bottom": ["4 F on 2 cations at 2.12 Å, -0.74 e", "2 O on 3 cations at 2.11 Å, -1.31 e"]}, "cell_A": [[5.085, 0.0, 0.0], [0.0, 5.273, 0.0], [0.0, 0.0, 19.0]], "fractional_positions": {"F": "0.9520 0.1902 0.6321; 0.4520 0.3093 0.6321; 0.0248 0.7151 0.6153; 0.5248 0.7844 0.6153; 0.5249 0.2843 0.3847; 0.0249 0.2149 0.3847; 0.9519 0.6900 0.3679; 0.4520 0.8093 0.3679", "Zr": "0.7448 0.4723 0.5709; 0.2448 0.0272 0.5709; 0.2448 0.5272 0.4291; 0.7448 0.9723 0.4291", "O": "0.5930 0.1408 0.5159; 0.0930 0.3586 0.5159; 0.0930 0.8586 0.4840; 0.5930 0.6408 0.4840"}}, "notes_on_the_results": {"doubts": ["Any faces with which it leaves its phase are passed over, so its faces needn't be those that it has at other thicknesses.", "It lies on another cut of the crystal than the one that breaks the fewest bonds, on which it ended higher or left its phase. Like films may lie on either cut, and a difference between them can be mainly due to that.", "The bare film that its change counts from lies on another cut of the crystal, so that change includes rearranging the film from one cut to the other.", "The bare film that its change counts from is only metastable, 0.40 J/m² over one that has left the phase, in r²SCAN+rVV10.", "It's so thin that its middle lacks one of the crystal's sorts of anion, so our marks don't show whether it keeps the crystal's polarisation, and no shift is given.", "No barrier towards the lower film was calculated, so this one may only rest on a shoulder on the way there."]}, "run_times": ["a crystal's r²SCAN+rVV10 relaxation in VASP, with steps from PET-MAD, 10 runs (12 to 24 atoms): 274 to 1,537 s each on 16 vCPUs (AMD EPYC, Intel Xeon).", "a search of the faces with the learned potential PET-MAD, 5 runs (12 to 16 atoms): 55 to 136 s each on 16 vCPUs (AMD EPYC, Intel Xeon).", "a film's r²SCAN+rVV10 relaxation in VASP, with steps from PET-MAD, 13 runs (12 to 16 atoms): 130 to 1,442 s each on 8 vCPUs (AMD EPYC, Intel Xeon).", "relaxations with the learned potential PET-MAD, 8 runs (12 to 16 atoms): 16 to 38 s each on 8 vCPUs (AMD EPYC).", "a film's single points in VASP, in r²SCAN+rVV10, r²SCAN, PBEsol and the LDA, with Bader's charges by critic2, 2 runs (12 to 16 atoms): 192 to 396 s each on 8 vCPUs (AMD EPYC).", "a film's one-shot HSE06 single point in VASP, after one in r²SCAN+rVV10, 2 runs (12 to 16 atoms): 77 to 129 s each on 16 vCPUs (AMD EPYC, Intel Xeon).", "a film's HSE06 single point in VASP, after one in r²SCAN+rVV10, 2 runs (12 to 16 atoms): 273 to 745 s each on 16 vCPUs (AMD EPYC, Intel Xeon).", "a crystal's single points in VASP, in r²SCAN+rVV10, r²SCAN, PBEsol and the LDA, with Bader's charges by critic2 (12 atoms): 230 s on 8 vCPUs (AMD EPYC).", "a crystal's one-shot HSE06 single point in VASP, after one in r²SCAN+rVV10, 3 runs (12 atoms): 86 to 197 s each on 8 vCPUs (AMD EPYC).", "a crystal's HSE06 single point in VASP, after one in r²SCAN+rVV10 (12 atoms): 710 s on 16 vCPUs (Intel Xeon).", "a crystal's single points in VASP, in r²SCAN+rVV10, r²SCAN, PBEsol and the LDA, with Bader's charges by critic2, 2 runs (12 atoms): 179 to 240 s each on 16 vCPUs (AMD EPYC).", "a crystal's HSE06 single point in VASP, after one in r²SCAN+rVV10, 2 runs (12 atoms): 1,148 to 1,197 s each on 32 vCPUs (AMD EPYC).", "a molecule's r²SCAN+rVV10 relaxation in VASP, and its single points in the other functionals, 2 runs (2 to 3 atoms): 457 to 496 s each on 16 vCPUs (AMD EPYC).", "a crystal's r²SCAN+rVV10 relaxation in VASP, with steps from PET-MAD, 2 runs (12 atoms): 330 to 446 s each on 8 vCPUs (Intel Xeon)."]}